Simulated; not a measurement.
{"formula": "U(HPO3)2", "space_group": "P-3m1", "property": "effective masses", "method": {"name": "r²SCAN+rVV10 without spin–orbit coupling or phonons, as the bare bands' conductivity masses, averaged over each edge's carriers at 300 K", "program": "The DFT code and BoltzTraP2 26.3.1"}, "notes": ["A carrier's mass is the harmonic mean over directions.", "The distance to the next band is the least at one k-point, among the states within 0.1 eV of the edge.", "The masses are averaged over magnetic domains.", "The moments are held in their order, which a real crystal may have lost at 300 K. Another order, even of nearly the same energy, can halve or double a heavy mass.", "Values are capped at 50 mₑ. A heavier mass is only rough, and the interpolation's noise can make it far too light.", "In reality an actinide's 5f bands are much changed by spin–orbit coupling and by correlation, which are left out, so the figures for any edge that is made of them are only a rough guide.", "The remaining notes are on the crystal's structure and ground state.", "A partly filled 5f shell has several states in r²SCAN, and a calculation can end in one that is up to 0.1 eV per atom above the lowest, with another gap and another ranking of the magnetic orders.", "The ground state's moments on uranium are the spins alone, without the orbital moments that spin–orbit coupling brings. The real moments on uranium, and their order, may be quite different, or they may vanish.", "r²SCAN puts the filled 5f levels of uranium too high and the empty ones too low, so the real gap may be much wider than r²SCAN's, as it was by 1.5 to 2 eV in our tests of three dioxides.", "With spin–orbit coupling a gap in r²SCAN+rVV10 is usually too narrow, so it needn't be nearer the real one than the gap without.", "r²SCAN+rVV10 can choose the wrong magnetic order, or give one to a crystal that really has none."], "caution": "Some of these results are doubtful; see the notes after them.", "values": {"electron_mass_mₑ": 11, "electron_masses_by_direction_mₑ": {"in the ab plane": 7.2, "along c": "over 50"}, "electron_density_of_states_mass_mₑ": 12, "effective_density_of_conduction_states_at_300_K_per_cm3": 1.1e+21, "distance_to_the_next_conduction_band_of_its_spin_eV": 0.05, "hole_mass_mₑ": 39, "hole_masses_by_direction_mₑ": {"in the ab plane": 31, "along c": "over 50"}, "hole_density_of_states_mass_mₑ": 16, "effective_density_of_valence_states_at_300_K_per_cm3": 1.7e+21, "distance_to_the_next_valence_band_of_its_spin_eV": 0.12}, "structure": {"cell": {"a": 5.768, "c": 5.17}, "sites": [["U", "1a", 0, 0, 0], ["H", "2d", "1/3", "2/3", 0.4046], ["P", "2d", "1/3", "2/3", 0.675], ["O", "6i", 0.1873, 0.8127, 0.7615]], "relaxed_in": "r²SCAN+rVV10", "starting_structure": "a calculated one from the Open Quantum Materials Database"}, "ground_state": {"method": "r²SCAN+rVV10", "program": "dft", "energy_above_hull_meV_per_atom": 6, "magnetic_order": "antiferromagnetic"}, "notes_on_the_results": {"notes": ["Electrons: 7.23 mₑ in the ab plane and 130 along c, with a harmonic mean of 10.5. Their density-of-states mass, with all bands and valleys, is 12.1 mₑ. At the edge's own wavevector, the next band of its spin lies 0.15 eV higher. Among the states within 0.1 eV of the edge, that vertical distance falls to about 0.05 eV.", "Holes: 31.0 mₑ in the ab plane and 83 along c, with a harmonic mean of 39.2. Their density-of-states mass, with all bands and valleys, is 16.5 mₑ. At the edge's own wavevector, the next band of its spin lies 0.24 eV lower. Among the states within 0.1 eV of the edge, that vertical distance falls to about 0.12 eV.", "The gap of these bands, 1.17 eV, is well under HSE06's, 3.37, so their edges may be other states than the real ones, or have other shapes.", "The magnetic cell is twice as large as the crystal's primitive cell. That folds the bands, so the next band can be the same one, brought from another wavevector.", "The remaining notes are on the crystal's structure and ground state.", "In its magnetic order, a distortion strains the crystal by up to 1.3% and shifts atoms by up to 0.04 Å, which is averaged out in the structure that is given."], "on_the_method": {"known_error": "We have no test on magnets or on bands as narrow as its electrons' and holes', whose masses depend strongly on the functional, and whose real carriers often hop as small polarons."}}, "run_times": {"this_property": ["r²SCAN+rVV10 single point with band energies, 5 runs (22 atoms, 140 k-points, spin-polarised): from 33 s (bands at 1 k-point) to 76 s (bands at 320 k-points) on 16 vCPUs (AMD EPYC), summing to 4.4 min.", "BoltzTraP2, band interpolation and Boltzmann transport (22 atoms, 10 bands, 219 irreducible k-points): 5 s on 4 vCPUs (AMD EPYC).", "Together these used 70 vCPU-minutes."]}}